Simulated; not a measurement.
{"material": "amorphous SiO₂/largely crystalline HfO₂ with an oxide layer of 50% Nb and 50% Y", "family": "dipole layers between amorphous silica and largely crystalline hafnia", "design": {"dopant": "Nb", "codopant": "Y", "share": 50}, "added_cations_1e14_per_cm2": {"Nb": 3.63, "Y": 3.63}, "method": "Learned potentials made this structure. NEP89 quenched the two films, and PET-MAD relaxed them, and then, with every mass set to 25 u, melted the middle of the stack at 5000 K, held it at 3200 K for 4.5 ps, cooled it to 1400 K in 9 ps and then to 100 K, and relaxed it. r²SCAN at 500 eV (PAW, Γ point, dipole correction) then relaxed it for up to 12 steps, towards 0.12 eV/Å. Atoms tagged 0 stayed where the potentials put them, and those tagged 2 moved as one body. The undoped stacks' and crystalline oxides' values were calculated beforehand in the DFT code, with the same PAW files. A threshold shift is the vacuum step of a blank, which is the same stack with a layer of HfO₂, less this stack's.", "check_against_measurements": "This method missed its check: for six elements, differences between mean shifts were 0.32 V off, where 0.25 was allowed and predicting no change gives 0.44. That supports a large change's direction, and not its size. The other quantities are unchecked. No measured shift was compared for Nb. Measured with Y alone, in other stacks: −0.14 V for 0.1 nm of its oxide, and −0.22 V for 0.7 nm (Zheng et al., IEEE Transactions on Electron Devices, 2022).", "limits": "There is no silicon channel, gate metal or fixed charge, and the layer was put at the interface by hand. The potentials have no explicit long-range electrostatics. PET-MAD's energies favour large dipoles more than r²SCAN's do, so it probably exaggerates differences between layers. The slab's free faces can set its gap. The melt's height is fixed by an assumed volume for each oxide, which the added thickness mostly repeats.", "note": "This is one small glass. Its step scatters from glass to glass by 0.6 to 1.2 V, depending on the layer, so only the mean of many is a prediction. A state's shares are as the DFT code divides it among the atoms, and another division would give other shares.", "zero_of_the_shifts": "The blank only adds HfO₂ to HfO₂, which should shift nothing, yet its vacuum step lies 0.26 ± 0.05 V from that of the stack with no layer, for an unknown cause. So the zero of these shifts is unsure by about that much, and those from the blank were mostly more negative than the measured ones. This layer's mean shift is negative from the blank and positive from the stack with no layer, so the calculation doesn't show which way it moves a threshold.", "threshold_shift_of_all_cells_V": {"mean": -0.158, "standard_error": 0.061, "cells": 126, "mean_from_the_stack_with_no_layer": 0.104}, "r2SCAN": {"vacuum_step_hafnia_less_silica_eV": -2.269, "slab_gap_eV": 2.181, "highest_filled_state_shares": {"O": 0.95, "Si": 0.04, "Hf": 0.0, "Y": 0.01, "Nb": 0.0}, "lowest_empty_state_shares": {"O": 0.32, "Si": 0.0, "Hf": 0.02, "Y": 0.01, "Nb": 0.64}, "threshold_shift_V": 0.88, "largest_force_left_eV_per_angstrom": 0.117, "dopants": {"Nb": {"effective_coordination_number": 4.36, "oxygen_bond_angstrom": 1.908, "share_of_its_oxygens_on_Si": 0.2, "share_of_its_oxygens_on_Hf": 0.4}, "Y": {"effective_coordination_number": 4.78, "oxygen_bond_angstrom": 2.211, "share_of_its_oxygens_on_Si": 0.35, "share_of_its_oxygens_on_Hf": 0.6}}, "Si_O_Si_bridges": 43, "oxygens_on_one_Si": 10, "O_O_bonds": 0}, "structure_from_the_learned_potentials": {"cell_angstrom": [10.5, 10.5, 29.0], "elements": "O O O Si O O Si Si O O O O O O Si O O Si Si O O O Si O O Si Si Si Si O O O Si Si O O O O O O O O O Si O Si O O O O O O Si Si Si O Si O Si O Si O O Si O Si Si O O O O O O O Hf O O O Hf O O O Hf O O O O Hf Hf Hf O Hf Hf Hf O Hf Hf O Hf O Hf Hf O O O Hf Hf O O O O O Hf O O O Hf O O O Hf Hf O Hf O Hf Hf O O O O O O O O O Hf O O O O O O O Y Nb O O Nb Y Nb Y O O O O O O O O O Nb O Y O O O O", "tags": "001010111011001110000110000011110101011110001100110011000111111100001100212122211211121222112121112111212212211112122212222121111112221122221212111111111111111111111111", "positions_angstrom": [[1.993, 1.491, 8.657], [4.124, 2.274, 7.26], [1.557, 9.316, 13.904], [9.264, 4.665, 5.736], [8.814, 9.279, 10.065], [5.684, 2.677, 5.229], [4.597, 9.874, 9.361], [3.59, 3.868, 11.012], [7.955, 1.162, 9.855], [8.797, 4.752, 7.29], [7.458, 8.154, 11.992], [0.975, 5.754, 9.507], [2.145, 7.383, 7.72], [10.11, 0.345, 8.412], [6.26, 5.231, 10.406], [10.022, 8.849, 12.385], [3.561, 3.532, 9.447], [0.971, 0.713, 7.65], [4.201, 2.12, 5.654], [4.209, 0.537, 5.292], [8.827, 8.846, 5.745], [3.73, 2.562, 11.937], [8.651, 10.468, 8.987], [0.707, 1.694, 6.367], [6.186, 9.282, 5.725], [2.077, 8.446, 6.488], [9.853, 7.606, 6.055], [4.667, 9.713, 6.113], [4.757, 1.363, 11.689], [4.945, 8.097, 12.452], [8.743, 2.695, 11.91], [6.567, 4.578, 8.939], [0.854, 7.152, 8.685], [8.898, 4.089, 11.084], [7.365, 2.613, 7.359], [4.952, 4.709, 11.195], [4.688, 10.034, 7.702], [3.432, 8.957, 9.901], [6.356, 6.475, 14.307], [0.753, 8.329, 9.757], [4.442, 0.442, 13.01], [10.065, 7.369, 7.682], [2.804, 2.816, 5.081], [7.881, 3.848, 8.277], [4.467, 0.81, 10.195], [7.799, 1.478, 11.443], [1.689, 9.894, 7.092], [1.978, 3.761, 7.358], [7.564, 4.98, 11.329], [5.983, 6.802, 10.254], [3.549, 8.567, 5.812], [7.71, 10.076, 7.749], [4.674, 0.495, 14.626], [1.085, 5.58, 11.138], [2.926, 2.761, 8.227], [8.186, 3.61, 5.063], [1.425, 3.113, 5.973], [5.968, 9.325, 10.13], [8.625, 9.208, 11.652], [8.187, 0.148, 12.279], [6.028, 8.099, 11.193], [10.164, 4.918, 11.581], [6.281, 1.889, 11.808], [0.042, 8.654, 13.931], [9.304, 6.249, 5.319], [7.235, 2.443, 5.737], [7.643, 9.903, 6.138], [7.726, 0.898, 5.446], [8.912, 3.634, 9.518], [1.565, 6.84, 11.98], [0.268, 4.088, 5.402], [0.856, 7.983, 5.504], [8.356, 4.746, 23.885], [9.444, 8.296, 20.214], [1.812, 2.993, 23.509], [6.732, 2.92, 17.86], [8.354, 1.247, 23.88], [0.34, 9.994, 22.124], [9.727, 8.244, 22.41], [4.162, 1.198, 20.258], [3.3, 0.314, 15.455], [0.338, 2.996, 22.122], [5.43, 8.218, 18.452], [1.067, 8.387, 16.545], [9.449, 4.734, 20.249], [3.063, 10.001, 21.926], [9.41, 9.968, 18.111], [1.812, 9.994, 23.511], [1.813, 6.493, 23.505], [7.063, 6.494, 23.513], [6.887, 6.301, 18.056], [2.825, 3.002, 19.851], [4.479, 8.246, 22.407], [2.828, 10.008, 19.804], [3.107, 8.246, 23.877], [8.086, 9.954, 19.733], [8.142, 6.471, 19.794], [6.992, 1.234, 19.885], [7.059, 2.993, 23.51], [10.472, 7.136, 14.394], [8.101, 2.946, 19.805], [0.296, 4.755, 18.603], [0.664, 1.245, 23.937], [6.926, 8.19, 19.861], [3.107, 4.743, 23.875], [9.726, 1.244, 22.41], [0.296, 1.331, 18.609], [5.915, 8.248, 23.937], [5.588, 2.993, 22.119], [3.453, 7.12, 14.794], [9.475, 1.212, 20.216], [0.37, 1.457, 16.404], [1.406, 10.237, 15.826], [3.065, 6.496, 21.921], [4.282, 6.455, 18.356], [5.591, 6.496, 22.123], [4.474, 1.243, 22.41], [0.666, 4.747, 23.935], [1.55, 6.398, 18.113], [8.314, 9.994, 21.926], [7.062, 9.994, 23.509], [9.724, 4.745, 22.41], [8.357, 8.244, 23.883], [5.376, 4.724, 18.546], [0.666, 8.242, 23.936], [2.851, 6.5, 19.81], [0.293, 8.224, 18.445], [5.446, 1.831, 15.267], [5.711, 9.732, 14.872], [1.677, 1.228, 20.114], [6.778, 9.896, 17.964], [8.313, 6.494, 21.927], [0.341, 6.494, 22.115], [5.914, 4.744, 23.934], [4.185, 3.076, 18.332], [4.209, 4.761, 20.275], [4.478, 4.744, 22.405], [5.913, 1.244, 23.936], [3.06, 2.99, 21.922], [3.105, 1.246, 23.885], [4.206, 8.222, 20.255], [8.31, 2.998, 21.925], [1.673, 8.269, 19.893], [5.593, 9.995, 22.117], [1.47, 6.44, 15.676], [6.677, 3.144, 16.006], [1.698, 4.8, 20.1], [2.212, 4.474, 11.482], [9.894, 3.074, 15.755], [5.342, 1.147, 18.455], [5.05, 7.818, 14.391], [8.053, 10.001, 16.117], [9.558, 6.528, 18.358], [0.334, 4.621, 16.459], [9.885, 9.786, 14.952], [1.511, 10.239, 18.091], [5.612, 4.696, 16.358], [8.289, 7.766, 16.059], [10.421, 3.126, 14.146], [6.924, 4.637, 19.891], [8.084, 4.5, 15.7], [7.156, 6.383, 16.084], [5.637, 7.682, 16.376], [1.914, 8.792, 11.379], [8.165, 1.871, 15.754], [1.422, 3.015, 18.384], [4.16, 9.794, 18.265], [9.404, 3.022, 18.245]]}, "structure_after_r2SCAN": {"cell_angstrom": [10.5, 10.5, 29.0], "elements": "O O O Si O O Si Si O O O O O O Si O O Si Si O O O Si O O Si Si Si Si O O O Si Si O O O O O O O O O Si O Si O O O O O O Si Si Si O Si O Si O Si O O Si O Si Si O O O O O O O Hf O O O Hf O O O Hf O O O O Hf Hf Hf O Hf Hf Hf O Hf Hf O Hf O Hf Hf O O O Hf Hf O O O O O Hf O O O Hf O O O Hf Hf O Hf O Hf Hf O O O O O O O O O Hf O O O O O O O Y Nb O O Nb Y Nb Y O O O O O O O O O Nb O Y O O O O", "tags": "001010111011001110000110000011110101011110001100110011000111111100001100212122211211121222112121112111212212211112122212222121111112221122221212111111111111111111111111", "positions_angstrom": [[1.993, 1.491, 8.657], [4.124, 2.274, 7.26], [1.603, 8.765, 13.664], [9.264, 4.665, 5.736], [8.802, 9.152, 9.982], [5.684, 2.677, 5.229], [4.636, 9.874, 9.321], [3.621, 3.817, 10.999], [8.008, 1.087, 9.882], [8.797, 4.752, 7.29], [7.379, 8.172, 11.992], [0.939, 5.708, 9.447], [2.145, 7.383, 7.72], [10.11, 0.345, 8.412], [6.242, 5.222, 10.36], [9.987, 8.378, 12.208], [3.629, 3.48, 9.442], [0.971, 0.713, 7.65], [4.201, 2.12, 5.654], [4.209, 0.537, 5.292], [8.827, 8.846, 5.745], [3.947, 2.561, 11.964], [8.672, 10.41, 8.974], [0.707, 1.694, 6.367], [6.186, 9.282, 5.725], [2.077, 8.446, 6.488], [9.853, 7.606, 6.055], [4.667, 9.713, 6.113], [4.801, 1.241, 11.644], [4.862, 7.825, 12.234], [8.701, 2.65, 11.93], [6.542, 4.521, 8.928], [0.854, 7.152, 8.685], [8.849, 4.03, 11.081], [7.365, 2.613, 7.359], [4.876, 4.833, 11.148], [4.688, 10.034, 7.702], [3.535, 8.877, 9.835], [6.41, 5.943, 13.923], [0.809, 8.301, 9.782], [4.336, 0.184, 12.816], [10.065, 7.369, 7.682], [2.804, 2.816, 5.081], [7.881, 3.848, 8.277], [4.478, 0.816, 10.123], [7.903, 1.33, 11.472], [1.689, 9.894, 7.092], [1.978, 3.761, 7.358], [7.5, 4.899, 11.332], [6.124, 6.8, 10.096], [3.549, 8.567, 5.812], [7.71, 10.076, 7.749], [4.667, -0.039, 14.398], [1.078, 5.419, 11.051], [2.926, 2.761, 8.227], [8.186, 3.61, 5.063], [1.425, 3.113, 5.973], [6.004, 9.354, 10.109], [8.678, 9.044, 11.57], [8.494, 0.026, 12.242], [6.023, 8.06, 11.076], [10.13, 4.858, 11.549], [6.364, 1.555, 11.923], [0.104, 8.043, 13.668], [9.304, 6.249, 5.319], [7.235, 2.443, 5.737], [7.643, 9.903, 6.138], [7.726, 0.898, 5.446], [8.889, 3.59, 9.52], [1.683, 6.635, 11.873], [0.268, 4.088, 5.402], [0.856, 7.983, 5.504], [8.412, 4.076, 23.485], [9.506, 7.628, 19.825], [1.868, 2.323, 23.109], [6.83, 2.335, 17.502], [8.41, 0.576, 23.48], [0.397, 9.324, 21.723], [9.783, 7.573, 22.01], [4.234, 0.541, 19.838], [3.319, -0.267, 15.239], [0.395, 2.325, 21.721], [5.492, 7.573, 18.067], [1.177, 7.71, 16.224], [9.513, 4.069, 19.857], [3.12, 9.331, 21.525], [9.474, 9.319, 17.743], [1.869, 9.324, 23.111], [1.869, 5.822, 23.104], [7.12, 5.823, 23.112], [6.959, 5.648, 17.652], [2.907, 2.34, 19.451], [4.535, 7.576, 22.007], [2.899, 9.352, 19.415], [3.163, 7.576, 23.477], [8.139, 9.301, 19.333], [8.202, 5.81, 19.392], [7.042, 0.584, 19.456], [7.116, 2.323, 23.109], [10.529, 6.518, 14.096], [8.145, 2.296, 19.408], [0.364, 4.081, 18.231], [0.72, 0.575, 23.537], [6.993, 7.527, 19.467], [3.163, 4.073, 23.475], [9.783, 0.574, 22.009], [0.351, 0.68, 18.271], [5.972, 7.577, 23.537], [5.645, 2.323, 21.719], [3.501, 6.521, 14.473], [9.518, 0.554, 19.844], [0.416, 0.818, 16.094], [1.448, 9.604, 15.571], [3.122, 5.825, 21.521], [4.349, 5.807, 17.963], [5.648, 5.825, 21.722], [4.53, 0.573, 22.009], [0.722, 4.077, 23.535], [1.609, 5.717, 17.748], [8.371, 9.324, 21.526], [7.118, 9.324, 23.109], [9.781, 4.074, 22.01], [8.413, 7.574, 23.483], [5.452, 4.091, 18.156], [0.722, 7.571, 23.536], [2.915, 5.835, 19.413], [0.346, 7.542, 18.078], [5.469, 1.21, 15.142], [5.702, 9.198, 14.546], [1.739, 0.574, 19.759], [6.84, 9.249, 17.584], [8.37, 5.824, 21.527], [0.397, 5.823, 21.715], [5.971, 4.074, 23.534], [4.263, 2.443, 17.932], [4.279, 4.104, 19.878], [4.534, 4.074, 22.005], [5.969, 0.573, 23.536], [3.116, 2.319, 21.522], [3.162, 0.575, 23.485], [4.27, 7.56, 19.863], [8.367, 2.327, 21.525], [1.742, 7.602, 19.507], [5.649, 9.325, 21.716], [1.544, 5.774, 15.312], [6.763, 2.568, 15.656], [1.766, 4.131, 19.724], [2.13, 4.22, 11.39], [9.992, 2.405, 15.372], [5.399, 0.507, 17.996], [5.075, 7.261, 14.097], [8.068, 9.409, 15.731], [9.617, 5.858, 17.961], [0.399, 3.954, 16.088], [9.959, 9.133, 14.742], [1.568, 9.588, 17.756], [5.68, 4.096, 15.961], [8.339, 7.158, 15.7], [10.628, 2.377, 13.803], [6.984, 4.003, 19.523], [8.163, 3.908, 15.302], [7.241, 5.762, 15.669], [5.701, 7.093, 16.017], [2.116, 8.605, 11.345], [8.235, 1.272, 15.358], [1.501, 2.349, 18.006], [4.224, 9.139, 17.879], [9.476, 2.357, 17.878]]}, "run_times": ["melt and quench of 2 cells with the learned potential PET-MAD, 64 runs (168 atoms): 2,430 to 6,181 s each on 4 vCPUs (AMD EPYC, Intel Xeon).", "r²SCAN relaxation, 128 runs (168 atoms): 105 to 1,023 s each on 16 vCPUs (AMD EPYC, Intel Xeon).", "HSE06 single point, 4 runs (168 atoms): 433 to 1,474 s each on 16 vCPUs (AMD EPYC, Intel Xeon)."]}